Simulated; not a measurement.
{"material": "amorphous SiO₂/largely crystalline HfO₂ with an oxide layer of 75% Ta and 25% Lu", "family": "dipole layers between amorphous silica and largely crystalline hafnia", "design": {"dopant": "Lu", "codopant": "Ta", "share": 75}, "added_cations_1e14_per_cm2": {"Lu": 1.81, "Ta": 5.44}, "method": "Learned potentials made this structure. NEP89 quenched the two films, and PET-MAD relaxed them, and then, with every mass set to 25 u, melted the middle of the stack at 5000 K, held it at 3200 K for 4.5 ps, cooled it to 1400 K in 9 ps and then to 100 K, and relaxed it. r²SCAN at 500 eV (PAW, Γ point, dipole correction) then relaxed it for up to 12 steps, towards 0.12 eV/Å. Atoms tagged 0 stayed where the potentials put them, and those tagged 2 moved as one body. The undoped stacks' and crystalline oxides' values were calculated beforehand in the DFT code, with the same PAW files. A threshold shift is the vacuum step of a blank, which is the same stack with a layer of HfO₂, less this stack's.", "check_against_measurements": "This method missed its check: for six elements, differences between mean shifts were 0.32 V off, where 0.25 was allowed and predicting no change gives 0.44. That supports a large change's direction, and not its size. The other quantities are unchecked. No measured shift was compared for Lu.", "limits": "There is no silicon channel, gate metal or fixed charge, and the layer was put at the interface by hand. The potentials have no explicit long-range electrostatics. PET-MAD's energies favour large dipoles more than r²SCAN's do, so it probably exaggerates differences between layers. The slab's free faces can set its gap. The melt's height is fixed by an assumed volume for each oxide, which the added thickness mostly repeats.", "note": "This is one small glass. Its step scatters from glass to glass by 0.6 to 1.2 V, depending on the layer, so only the mean of many is a prediction. A state's shares are as the DFT code divides it among the atoms, and another division would give other shares.", "zero_of_the_shifts": "The blank only adds HfO₂ to HfO₂, which should shift nothing, yet its vacuum step lies 0.26 ± 0.05 V from that of the stack with no layer, for an unknown cause. So the zero of these shifts is unsure by about that much, and those from the blank were mostly more negative than the measured ones.", "threshold_shift_of_all_cells_V": {"mean": 0.035, "standard_error": 0.078, "cells": 127, "mean_from_the_stack_with_no_layer": 0.296}, "r2SCAN": {"vacuum_step_hafnia_less_silica_eV": -0.306, "slab_gap_eV": 3.838, "highest_filled_state_shares": {"O": 0.95, "Si": 0.0, "Hf": 0.05, "Ta": 0.0, "Lu": 0.0}, "lowest_empty_state_shares": {"O": 0.35, "Si": 0.0, "Hf": 0.08, "Ta": 0.56, "Lu": 0.01}, "threshold_shift_V": -1.214, "largest_force_left_eV_per_angstrom": 0.544, "dopants": {"Lu": {"effective_coordination_number": 5.42, "oxygen_bond_angstrom": 2.217, "share_of_its_oxygens_on_Si": 0.09, "share_of_its_oxygens_on_Hf": 0.27}, "Ta": {"effective_coordination_number": 4.96, "oxygen_bond_angstrom": 1.947, "share_of_its_oxygens_on_Si": 0.08, "share_of_its_oxygens_on_Hf": 0.62}}, "Si_O_Si_bridges": 46, "oxygens_on_one_Si": 4, "O_O_bonds": 0}, "structure_from_the_learned_potentials": {"cell_angstrom": [10.5, 10.5, 30.0], "elements": "O Si O Si O O O Si O O Si Si O O Si Si O Si O Si O O O O O O Si O O Si Si O Si O O O O O O O O O Si O Si Si Si Si O O O O O O O O Si Si O O O O Si Si O O Si O O O O Si O O Hf O Hf O O O O O O O Hf Hf O Hf O O O O O O O O O O O Hf O Hf O O O Hf Hf O Hf O Hf O O O O Hf O O O O O Hf Hf Hf O Hf O Hf O O O O O Hf Hf O Hf Hf Hf O Hf O Hf O O O Ta O O Ta O O O Lu O Ta O Ta O O O Ta O O O Lu Ta O O O", "tags": "10011010111001110001011000111001110010000001100101111000100010110011111012112111111111122212211122222221211122212221212122211111222121122221112211111111111111111111111111", "positions_angstrom": [[5.927, 1.249, 12.432], [8.084, 5.656, 6.761], [2.458, 1.23, 7.958], [0.94, 1.654, 12.049], [4.047, 6.085, 10.079], [4.621, 7.228, 5.666], [2.553, 3.186, 9.979], [8.967, 0.831, 7.346], [3.999, 7.264, 12.441], [5.617, 8.09, 10.576], [3.089, 3.496, 11.485], [7.81, 8.662, 6.963], [7.625, 8.585, 8.596], [8.488, 6.535, 10.886], [3.119, 6.411, 11.374], [6.489, 9.087, 9.656], [8.011, 5.58, 8.39], [2.859, 3.557, 5.928], [8.404, 7.239, 6.435], [8.179, 6.672, 12.473], [5.014, 1.647, 7.404], [8.902, 7.93, 13.221], [8.638, 1.502, 10.734], [6.356, 9.006, 6.331], [0.539, 3.223, 8.126], [4.599, 8.04, 8.13], [6.028, 2.548, 11.468], [9.336, 4.182, 10.149], [6.572, 6.754, 12.63], [5.016, 5.669, 6.081], [3.93, 6.607, 8.556], [7.251, 9.841, 10.846], [1.234, 7.39, 9.375], [2.642, 4.987, 11.988], [9.648, 1.973, 6.397], [4.716, 5.544, 7.658], [1.066, 0.968, 10.551], [10.43, 6.488, 9.114], [6.643, 5.344, 5.996], [5.637, 10.237, 8.92], [2.336, 6.854, 8.314], [2.965, 3.714, 7.54], [6.07, 1.26, 8.551], [7.413, 3.41, 11.776], [5.496, 7.875, 12.197], [10.417, 3.417, 6.607], [4.815, 8.59, 6.601], [8.518, 0.048, 11.432], [9.85, 0.458, 8.64], [9.804, 9.692, 11.014], [8.182, 0.141, 13.078], [2.318, 2.409, 12.408], [1.807, 7.209, 10.883], [3.967, 4.629, 5.334], [7.546, 1.38, 7.904], [0.984, 8.976, 9.206], [6.454, 0.128, 13.487], [3.644, 0.997, 6.816], [3.87, 9.921, 6.386], [9.304, 4.615, 6.377], [4.689, 3.423, 11.677], [1.226, 3.705, 5.625], [9.075, 5.712, 9.621], [8.908, 3.04, 11.198], [8.76, 9.914, 6.558], [3.258, 1.998, 5.569], [0.232, 10.273, 9.796], [5.757, 9.223, 13.049], [6.002, 2.16, 9.888], [10.214, 2.784, 12.165], [3.994, 4.503, 14.428], [2.073, 2.758, 8.492], [6.392, 2.271, 18.811], [3.22, 9.139, 22.844], [8.797, 3.943, 19.438], [8.531, 7.974, 21.0], [1.468, 8.024, 23.13], [4.48, 10.232, 17.015], [5.056, 2.395, 21.071], [0.606, 0.209, 16.282], [0.204, 5.119, 15.101], [8.18, 2.667, 20.904], [3.561, 2.926, 18.967], [9.968, 7.924, 18.75], [7.04, 6.282, 17.114], [3.23, 8.774, 20.158], [5.016, 7.872, 21.045], [10.218, 0.111, 24.233], [8.467, 4.209, 24.659], [4.966, 4.208, 24.666], [9.669, 1.995, 15.052], [8.47, 1.403, 24.608], [1.47, 9.463, 24.657], [6.872, 5.304, 15.342], [10.119, 2.314, 19.105], [8.464, 5.476, 20.678], [10.217, 9.139, 22.844], [8.467, 9.461, 24.659], [4.968, 6.652, 24.609], [3.219, 5.359, 24.235], [10.215, 1.362, 22.648], [3.22, 0.108, 24.236], [1.465, 6.653, 24.602], [8.556, 0.117, 20.718], [1.464, 1.404, 24.605], [0.017, 0.988, 20.567], [10.174, 6.785, 20.495], [10.494, 5.253, 19.114], [6.718, 0.109, 24.235], [3.22, 3.889, 22.844], [8.466, 2.773, 23.133], [1.752, 0.016, 20.371], [6.714, 3.89, 22.845], [3.22, 1.362, 22.653], [4.968, 9.46, 24.662], [3.216, 1.612, 20.517], [6.713, 6.613, 22.653], [4.337, 10.455, 20.221], [6.716, 9.14, 22.843], [9.962, 10.316, 18.502], [10.218, 6.611, 22.649], [8.467, 8.024, 23.133], [6.716, 5.358, 24.237], [9.896, 1.631, 17.188], [1.448, 7.772, 20.91], [6.146, 0.844, 17.044], [6.367, 0.322, 15.045], [9.894, 0.136, 14.515], [1.471, 4.211, 24.659], [3.219, 6.612, 22.651], [4.971, 1.403, 24.611], [7.32, 4.619, 18.313], [8.469, 6.65, 24.603], [6.512, 6.532, 20.565], [8.328, 9.179, 19.327], [10.219, 3.887, 22.844], [4.968, 8.022, 23.134], [1.47, 2.773, 23.131], [10.219, 5.359, 24.232], [7.172, 7.429, 18.885], [6.686, 1.192, 20.512], [1.997, 4.782, 16.904], [4.967, 2.772, 23.136], [6.716, 1.364, 22.651], [5.181, 2.615, 16.7], [0.666, 0.462, 13.102], [5.48, 3.989, 15.36], [6.753, 2.992, 14.464], [9.764, 8.822, 15.523], [0.296, 5.3, 17.133], [1.068, 7.174, 13.843], [6.018, 7.886, 16.494], [5.347, 5.036, 20.02], [8.658, 3.959, 14.887], [6.734, 10.286, 18.868], [0.496, 8.972, 17.356], [8.935, 6.316, 16.416], [4.296, 8.38, 16.992], [4.063, 7.655, 18.704], [8.89, 5.537, 13.404], [5.105, 5.092, 17.164], [5.166, 3.787, 18.613], [0.804, 7.158, 16.599], [2.138, 9.082, 18.099], [1.406, 2.47, 21.059], [2.435, 5.85, 14.949], [9.962, 7.016, 14.637], [9.574, 3.724, 17.085], [3.324, 7.595, 15.656], [8.143, 1.004, 16.932]]}, "structure_after_r2SCAN": {"cell_angstrom": [10.5, 10.5, 30.0], "elements": "O Si O Si O O O Si O O Si Si O O Si Si O Si O Si O O O O O O Si O O Si Si O Si O O O O O O O O O Si O Si Si Si Si O O O O O O O O Si Si O O O O Si Si O O Si O O O O Si O O Hf O Hf O O O O O O O Hf Hf O Hf O O O O O O O O O O O Hf O Hf O O O Hf Hf O Hf O Hf O O O O Hf O O O O O Hf Hf Hf O Hf O Hf O O O O O Hf Hf O Hf Hf Hf O Hf O Hf O O O Ta O O Ta O O O Lu O Ta O Ta O O O Ta O O O Lu Ta O O O", "tags": "10011010111001110001011000111001110010000001100101111000100010110011111012112111111111122212211122222221211122212221212122211111222121122221112211111111111111111111111111", "positions_angstrom": [[5.902, 1.262, 12.403], [8.084, 5.656, 6.761], [2.458, 1.23, 7.958], [0.868, 1.66, 12.07], [4.037, 6.062, 10.07], [4.621, 7.228, 5.666], [2.528, 3.19, 9.983], [8.967, 0.831, 7.346], [4.058, 7.19, 12.432], [5.663, 8.05, 10.564], [3.058, 3.463, 11.501], [7.81, 8.662, 6.963], [7.625, 8.585, 8.596], [8.501, 6.58, 10.87], [3.123, 6.385, 11.378], [6.495, 9.088, 9.657], [8.011, 5.58, 8.39], [2.859, 3.557, 5.928], [8.404, 7.239, 6.435], [8.273, 6.716, 12.471], [5.014, 1.647, 7.404], [9.034, 7.947, 13.219], [8.657, 1.517, 10.745], [6.356, 9.006, 6.331], [0.539, 3.223, 8.126], [4.599, 8.04, 8.13], [6.009, 2.558, 11.443], [9.322, 4.198, 10.131], [6.669, 6.803, 12.672], [5.016, 5.669, 6.081], [3.93, 6.607, 8.556], [7.243, 9.88, 10.825], [1.236, 7.39, 9.377], [2.656, 4.965, 12.024], [9.648, 1.973, 6.397], [4.716, 5.544, 7.658], [1.032, 0.979, 10.56], [10.43, 6.488, 9.114], [6.643, 5.344, 5.996], [5.637, 10.237, 8.92], [2.336, 6.854, 8.314], [2.965, 3.714, 7.54], [6.07, 1.26, 8.551], [7.381, 3.435, 11.725], [5.536, 7.846, 12.188], [10.417, 3.417, 6.607], [4.815, 8.59, 6.601], [8.528, 0.054, 11.416], [9.85, 0.458, 8.64], [9.774, 9.66, 10.971], [8.149, 0.122, 13.038], [2.273, 2.385, 12.418], [1.824, 7.193, 10.876], [3.967, 4.629, 5.334], [7.546, 1.38, 7.904], [0.984, 8.976, 9.206], [6.442, 0.117, 13.417], [3.644, 0.997, 6.816], [3.87, 9.921, 6.386], [9.304, 4.615, 6.377], [4.655, 3.401, 11.652], [1.226, 3.705, 5.625], [9.071, 5.728, 9.622], [8.887, 3.067, 11.189], [8.76, 9.914, 6.558], [3.258, 1.998, 5.569], [0.227, 10.272, 9.799], [5.71, 9.231, 12.992], [5.993, 2.178, 9.864], [10.19, 2.854, 12.164], [4.274, 4.363, 14.502], [2.073, 2.758, 8.492], [7.299, 2.456, 18.809], [3.783, 9.008, 22.781], [9.192, 3.847, 19.381], [9.096, 7.856, 20.936], [2.031, 7.894, 23.067], [4.858, 10.216, 17.071], [5.634, 2.28, 20.951], [0.798, 0.24, 16.112], [0.376, 5.041, 14.99], [8.826, 2.564, 20.926], [4.118, 2.739, 18.924], [10.466, 7.877, 18.684], [7.3, 6.336, 17.102], [3.868, 8.585, 20.363], [5.605, 7.712, 20.988], [10.782, -0.019, 24.17], [9.03, 4.079, 24.596], [5.529, 4.078, 24.603], [9.923, 2.084, 15.047], [9.033, 1.273, 24.544], [2.034, 9.333, 24.593], [7.124, 5.226, 15.392], [10.554, 2.243, 18.999], [9.036, 5.341, 20.73], [10.781, 9.008, 22.78], [9.03, 9.33, 24.595], [5.531, 6.521, 24.546], [3.783, 5.228, 24.172], [10.778, 1.231, 22.585], [3.783, -0.022, 24.172], [2.028, 6.522, 24.538], [9.106, 0.009, 20.7], [2.027, 1.274, 24.542], [0.548, 0.921, 20.474], [10.714, 6.694, 20.431], [10.879, 5.172, 19.006], [7.282, -0.021, 24.172], [3.784, 3.759, 22.781], [9.03, 2.643, 23.07], [2.254, -0.115, 20.226], [7.277, 3.76, 22.782], [3.783, 1.232, 22.59], [5.532, 9.329, 24.599], [3.745, 1.437, 20.454], [7.276, 6.482, 22.59], [4.872, 10.294, 20.232], [7.279, 9.01, 22.78], [10.349, 10.276, 18.38], [10.781, 6.481, 22.585], [9.03, 7.894, 23.069], [7.28, 5.228, 24.174], [10.165, 1.581, 17.108], [1.974, 7.66, 20.877], [6.56, 0.687, 16.971], [6.414, 0.273, 14.972], [9.752, 0.149, 14.595], [2.034, 4.08, 24.595], [3.783, 6.482, 22.588], [5.535, 1.272, 24.548], [7.66, 4.98, 18.617], [9.033, 6.52, 24.539], [7.135, 6.297, 20.466], [8.818, 9.099, 19.305], [10.782, 3.757, 22.78], [5.531, 7.892, 23.071], [2.033, 2.643, 23.068], [10.782, 5.228, 24.169], [7.57, 7.499, 18.875], [7.32, 1.182, 20.463], [2.181, 4.665, 16.76], [5.53, 2.641, 23.072], [7.28, 1.234, 22.588], [5.716, 2.498, 16.82], [0.459, 0.482, 13.068], [5.77, 3.881, 15.444], [7.003, 2.925, 14.449], [10.078, 8.77, 15.418], [0.516, 5.271, 17.039], [1.298, 7.073, 13.698], [6.263, 7.917, 16.556], [5.678, 4.942, 20.173], [8.907, 3.955, 14.813], [7.288, 10.362, 18.816], [0.774, 8.952, 17.111], [9.178, 6.34, 16.328], [4.461, 8.376, 16.954], [4.269, 7.644, 18.664], [9.038, 5.552, 13.314], [5.481, 4.963, 17.28], [5.695, 3.714, 18.749], [1.071, 7.06, 16.394], [2.505, 9.089, 17.446], [1.95, 2.345, 20.973], [2.679, 5.744, 14.846], [10.21, 6.953, 14.527], [9.68, 3.717, 17.098], [3.732, 7.382, 15.571], [8.575, 0.551, 16.492]]}, "run_times": ["melt and quench of 2 cells with the learned potential PET-MAD, 64 runs (170 atoms): 3,289 to 6,056 s each on 4 vCPUs (AMD EPYC, Intel Xeon).", "r²SCAN relaxation, 127 runs (170 atoms): 133 to 1,243 s each on 16 vCPUs (AMD EPYC, Intel Xeon).", "HSE06 single point, 4 runs (170 atoms): 658 to 1,104 s each on 16 vCPUs (AMD EPYC, Intel Xeon)."]}